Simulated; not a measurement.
{"formula": "NaInSe2", "space_group": "R-3m", "property": "an insulator's quasiparticle gap, as photoemission measures it", "method": {"name": "G₀W₀, starting from the crystal as relaxed in r²SCAN", "program": "dft", "settings": {"start": "PBE"}, "as_run": ["G₀W₀ from PBE, by the DFT code, on the structure that r²SCAN relaxed in the DFT code, with the screening's full dependence on frequency and without spin–orbit coupling or phonons."], "by_quantity": ["band gap, least direct gap: G₀W₀ from PBE"], "in_general": "One step of many-body perturbation theory corrects a starting functional's band edges for screened exchange and correlation. Excitons, phonons and spin–orbit coupling, which usually lower absorption edges, are left out. Started from r²SCAN it averaged 0.1 eV above 24 simple solids' measured gaps, and started from HSE06 0.3, scattering by 0.2. From r²SCAN, shallow filled d levels left gaps too narrow, by 1.4 eV in CuCl and 0.5 in ZnO, probably partly because our basis is incomplete. The DFT code calculates the quasiparticle levels. Our own scripts extrapolate them in plane waves and k-points, interpolate the corrections onto the crystal's denser bands, and for heavy atoms may estimate spin–orbit coupling from its effect in r²SCAN.", "caveats": ["One step of GW depends on its start. From PBE it usually leaves gaps too narrow, most with shallow filled d levels, or where it more than doubles PBE's gap."]}, "notes": ["G₀W₀ from PBE, by the DFT code, on the structure that r²SCAN relaxed in the DFT code, with the screening's full dependence on frequency and without spin–orbit coupling or phonons."], "caution": "Some of these results are doubtful; see the notes after them.", "values": {"band_gap_by_G₀W₀_from_PBE_in_eV": 2.01, "least_direct_gap_by_G₀W₀_from_PBE_in_eV": 2.18, "excess_of_the_least_direct_gap_over_the_band_gap_by_G₀W₀_from_PBE_in_eV": 0.17}, "structure": {"cell": {"a": 3.997, "c": 20.88}, "sites": [["Na", "3a", 0, 0, 0], ["In", "3b", 0, 0, 0.5], ["Se", "6c", 0, 0, 0.2406]], "relaxed_in": "r²SCAN", "starting_structure": "a measured one from the Crystallography Open Database"}, "notes_on_the_results": {"notes": ["Band gap by G₀W₀: 2.01 eV, indirect, from a point near k = (0, 0.13, 1.04) to Γ. The least direct gap is 2.18 eV, at Γ. In r²SCAN the conduction-band bottom is at the zone-boundary point k = (0, 0.5, 1), where G₀W₀'s band is too near its own bottom to tell which is lower. Here k is in the reciprocal axes of the conventional cell.", "In PBE, G₀W₀'s two edge states lie 1.12 eV apart. With bare exact exchange in place of PBE's exchange and correlation they would lie 6.8 eV apart, so screening takes back 4.8 eV. The quasiparticles' weights Z are 0.74 at the top and 0.79 at the bottom.", "Convergence: 108 k-points, with the screening and the empty bands cut off at 100 eV, give an unconverged 1.91 eV. Extrapolating the mesh, from 49 and 108 points, changes that by +0.05 eV. Extrapolating the basis, by runs with harder PAW files and cutoffs of up to 400 eV on a coarser mesh, and by a remainder that is fitted to higher cutoffs in small cells, changes it by +0.05 eV. An edge lies between the mesh's points, where the correction is interpolated. The numerical error is about ±0.07 eV, mostly from the basis.", "Spin–orbit coupling narrows r²SCAN's gap by 0.04 eV."], "on_the_method": {"caveats": ["An edge lies between the mesh's points, where the correction is interpolated. The numerical error is about ±0.07 eV, mostly from the basis."], "uncertainty_of_the_calculation": {"band gap": "0.07 eV"}}}, "run_times": {"this_calculation": ["G₀W₀@PBE quasiparticle energies with their ground state, 6 runs (4 atoms): from 5 s (4 k-points, 246 bands, 100 eV screening cutoff) to 4.3 min (108 k-points, 246 bands, 100 eV screening cutoff) on 4 vCPUs (Intel Xeon), summing to 10 min.", "r²SCAN single point with band energies, 2 runs (4 atoms, 108 k-points): 3 s (bands at 1 k-point) and 4 s (bands at 21 k-points) on 4 vCPUs (Intel Xeon).", "r²SCAN+SOC single point with band energies (4 atoms, 108 k-points, with a search for the band edges over many further k-points): 21 s on 16 vCPUs (Intel Xeon).", "Together these used 47 vCPU-minutes."]}}